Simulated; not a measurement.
{"material": "TiCu₂Al on InGaAs₂(001)", "family": "metallic compounds on III–V and II–VI semiconductors", "design": {"semiconductor": "InGaAs2", "face": "(001)", "contact": "TiCu2Al"}, "name": "TiCu₂Al on InGaAs₂(001)", "semiconductor": "InGaAs2", "semiconductor_face": "(001)", "contact": "TiCu2Al", "contact_structure": "relaxed from COD 1541231", "contact_space_group": "Fm-3m", "spin": "none, so any magnetic order is left out", "terminating_element": null, "segregated_element": null, "method": "Periodic cells of alternating semiconductor and contact, each with two interfaces and its own orientation of the contact, which takes the strain. The learned potential PET-MAD chose each cell's endings and arrangement. Our DFT code then relaxed all but the semiconductor's middle in r²SCAN (PAW, 480 eV). A barrier joins r²SCAN's Fermi level to the bulk's HSE06 band edges through the electrostatic potential in that middle, with spin–orbit coupling in the valence edge. It and the interface energy are means of the cell's two interfaces. The interface energy is against the bulk semiconductor and the strained contact, whose strain energy is the learned potential's, at the chemical potentials given, which are in the middle of any range that is left free, and against the pure element for any added atoms. That with no reservoir has each cell at the potentials that favour it least, of those that the two crystals allow with the difference between the two mixed elements held as given. A relaxation has settled once its forces are under 0.12 eV/Å and the next step promises under 0.03 eV, or once they are under 0.35 eV/Å and two steps have gained under 0.03 eV.", "check_against_measurements": {"summary": "This method failed its comparison with measurements on such contacts. Against 47 published barriers of cleanly laid contacts on III–V crystals, nearly all pure metals and two on an antimony-covered face, it was 0.30 eV off (root mean square), and 0.19 eV too low on average. The difference between two contacts on one crystal was 0.22 eV off, which is worse than the 0.17 eV of predicting none, though the difference between two semiconductors under one metal did beat that. These compounds, the ordered alloys and interface energies are unchecked. So these values are this method's, and aren't known to be a real contact's.", "properties": {}}, "notes": ["arsenic's chemical potential is against its layers as r²SCAN relaxed them, which lie much further apart than in grey arsenic", "every interface is clean and at 0 K; the search lets the outer 3 to 4 Å of each crystal mix, which for a reactive metal can take up most or all of the contact, as that may be only 11 Å thick", "the search is short and can miss the lowest arrangement, and the barriers have no image lowering or band bending", "the k-mesh is shifted to leave out the zone's centre, so states at a band's very edge aren't sampled; a negative barrier means that the Fermi level lies in the band, and its size is rough", "VASP supplied the band edges' small steps from the k-mesh to the true extrema, and the spin–orbit shift", "the two mixed elements' chemical potentials differ as the energies of formation of InAs and GaAs do, or as nearly as the contact allows", "InGaAs₂ is an ordered crystal, which stands for the alloy with equal parts"], "caution": "Some of these results are doubtful; see the notes after them.", "electron_barrier_eV": -0.15, "hole_barrier_eV": 0.67, "hse06_band_gap_eV": 0.52, "interface_energy_J_per_m2": 0.76, "interface_energy_with_no_reservoir_J_per_m2": 1.33, "values_are": "means over the cells", "cells_without_a_result": 0, "barrier_standard_error_eV": 0.1, "barrier_standard_error_is": "from the 0.14 eV by which such a contact's cells usually scatter", "chemical_potentials_against_the_elements_eV": {"In": -0.36, "Ga": -0.49, "As": -0.36, "Ti": -0.46, "Cu": -0.23, "Al": -0.46}, "cells": [{"contact_face": "(100)", "contact_strains_percent": [-1.8, -1.8], "area_angstrom2": 69.0, "formula": "Al20As36Cu32Ga16In16Ti22", "electron_barrier_eV": -0.24, "hole_barrier_eV": 0.76, "interface_energy_J_per_m2": 0.67, "k_mesh": [4, 4, 1], "largest_force_eV_per_angstrom": 0.039, "relaxation_settled": true, "thickest_mixed_layer_angstrom": 0.2, "contact_atoms": 74, "contact_atoms_over_3.6_angstrom_from_the_semiconductors": 48, "structure_from_the_learned_potential": {"lattice_angstrom": [[8.308, 0.0, 0.0], [0.0, 8.308, 0.0], [-2.069, 2.071, 40.1]], "species": ["Al", "Al", "Al", "Al", "Ti", "Ti", "Ti", "Ti", "Cu", "Cu", "Cu", "Cu", "Cu", "Cu", "Cu", "Cu", "Al", "Al", "Al", "Al", "Ti", "Ti", "Ti", "Ti", "As", "As", "As", "As", "Ti", "In", "In", "In", "In", "As", "As", "As", "As", "Ga", "Ga", "Ga", "Ga", "As", "As", "As", "As", "In", "In", "In", "In", "As", "As", "As", "As", "Ga", "Ga", "Ga", "Ga", "As", "As", "As", "As", "In", "In", "In", "In", "As", "As", "As", "As", "Ga", "Ga", "Ga", "Ga", "As", "As", "As", "As", "In", "In", "In", "In", "As", "As", "As", "As", "Ga", "Ga", "Ga", "Ga", "Ti", "As", "As", "As", "As", "Ti", "Ti", "Ti", "Ti", "Al", "Al", "Al", "Al", "Cu", "Cu", "Cu", "Cu", "Cu", "Cu", "Cu", "Cu", "Al", "Ti", "Al", "Ti", "Ti", "Ti", "Al", "Al", "Cu", "Cu", "Cu", "Cu", "Cu", "Cu", "Cu", "Cu", "Ti", "Ti", "Ti", "Ti", "Al", "Al", "Al", "Al", "Cu", "Cu", "Cu", "Cu", "Cu", "Cu", "Cu", "Cu"], "cartesian_positions_angstrom": [[8.307, 4.145, -17.018], [8.306, 8.307, -17.017], [4.152, 8.302, -17.009], [4.152, 4.15, -17.009], [2.082, 2.071, -17.023], [6.218, 6.225, -17.028], [6.221, 2.071, -17.023], [2.086, 6.225, -17.028], [6.21, 8.301, -15.565], [2.095, 8.3, -15.564], [6.211, 4.149, -15.565], [2.094, 4.149, -15.563], [8.306, 6.223, -15.495], [8.307, 2.072, -15.463], [4.151, 2.072, -15.414], [4.153, 6.226, -15.383], [6.252, 6.227, -14.042], [2.053, 6.227, -14.041], [6.245, 2.072, -14.01], [2.061, 2.072, -14.009], [8.302, 8.308, -13.89], [8.304, 4.143, -13.892], [4.152, 8.323, -13.816], [4.152, 4.133, -13.817], [2.033, 4.167, -12.121], [6.27, 4.173, -12.118], [2.033, 8.29, -12.118], [6.266, 8.287, -12.114], [8.304, 6.234, -12.064], [2.059, 2.075, -10.327], [6.26, 2.076, -10.329], [6.165, 6.228, -10.195], [2.151, 6.226, -10.204], [4.159, 2.082, -8.738], [8.313, 6.237, -8.661], [8.312, 2.082, -8.7], [4.154, 6.238, -8.606], [0.005, 0.034, -7.299], [8.312, 4.132, -7.3], [4.158, 0.067, -7.282], [4.158, 4.099, -7.283], [6.238, 8.312, -5.936], [6.238, 4.15, -5.936], [2.079, 0.004, -5.935], [2.079, 4.15, -5.936], [6.231, 6.231, -4.323], [6.231, 2.077, -4.323], [2.077, 6.231, -4.323], [2.077, 2.077, -4.323], [0.0, 6.231, -2.726], [8.308, 2.077, -2.726], [4.154, 6.231, -2.726], [4.154, 2.077, -2.726], [0.0, 0.0, -1.363], [8.308, 4.154, -1.363], [4.154, 0.0, -1.363], [4.154, 4.154, -1.363], [6.231, 8.308, 0.0], [6.231, 4.154, 0.0], [2.077, 0.0, 0.0], [2.077, 4.154, 0.0], [6.231, 6.231, 1.597], [6.231, 2.077, 1.597], [2.077, 6.231, 1.597], [2.077, 2.077, 1.597], [0.0, 6.231, 3.195], [8.308, 2.077, 3.195], [4.154, 6.231, 3.195], [4.154, 2.077, 3.195], [0.0, 0.0, 4.557], [8.308, 4.154, 4.557], [4.154, 0.0, 4.557], [4.154, 4.154, 4.557], [6.229, 8.305, 5.939], [6.23, 4.147, 5.94], [2.079, -0.004, 5.94], [2.079, 4.147, 5.939], [6.16, 6.227, 7.52], [2.139, 6.226, 7.52], [6.201, 2.072, 7.532], [2.098, 2.072, 7.533], [8.304, 6.217, 9.082], [8.304, 2.063, 9.126], [4.15, 2.065, 9.161], [4.151, 6.22, 9.205], [0.002, 8.194, 10.462], [0.004, 4.243, 10.467], [4.154, 4.113, 10.526], [4.153, 0.016, 10.528], [8.307, 2.064, 11.96], [6.226, 0.034, 12.061], [2.079, 0.031, 12.062], [6.224, 4.1, 12.062], [2.082, 4.097, 12.064], [6.222, 6.218, 13.781], [2.09, 6.217, 13.782], [2.067, 2.062, 13.851], [6.247, 2.065, 13.854], [4.157, 0.004, 13.97], [4.158, 4.124, 13.973], [0.003, 4.11, 14.003], [0.003, 0.018, 14.002], [8.309, 6.218, 15.341], [4.158, 6.219, 15.368], [4.155, 2.063, 15.415], [0.005, 2.064, 15.487], [6.237, 8.279, 15.53], [2.08, 8.282, 15.531], [6.238, 4.158, 15.532], [2.08, 4.153, 15.532], [2.082, 6.219, 16.971], [4.159, 4.15, 16.985], [6.236, 6.22, 16.974], [4.159, 8.288, 16.985], [0.004, 8.278, 16.991], [0.005, 4.158, 16.991], [6.226, 2.064, 16.985], [2.091, 2.064, 16.988], [6.234, 8.294, 18.499], [6.234, 4.144, 18.496], [2.083, 8.292, 18.497], [2.084, 4.145, 18.496], [4.161, 2.065, 18.511], [4.16, 6.218, 18.514], [0.004, 2.064, 18.499], [0.005, 6.218, 18.522], [2.083, 6.218, 20.033], [2.082, 2.066, 20.029], [6.235, 6.218, 20.035], [6.237, 2.066, 20.032], [0.004, 8.299, 20.032], [0.005, 4.14, 20.034], [4.161, 8.297, 20.033], [4.16, 4.142, 20.034], [4.157, 6.218, 21.569], [4.157, 2.066, 21.567], [0.007, 6.218, 21.567], [0.008, 2.066, 21.568], [2.084, 8.297, 21.548], [2.083, 4.141, 21.552], [6.237, 8.296, 21.56], [6.237, 4.141, 21.561]]}, "structure_relaxed_in_r2scan": {"lattice_angstrom": [[8.308, 0.0, 0.0], [0.0, 8.308, 0.0], [-2.071, 2.071, 40.149]], "species": ["Al", "Al", "Al", "Al", "Ti", "Ti", "Ti", "Ti", "Cu", "Cu", "Cu", "Cu", "Cu", "Cu", "Cu", "Cu", "Al", "Al", "Al", "Al", "Ti", "Ti", "Ti", "Ti", "As", "As", "As", "As", "Ti", "In", "In", "In", "In", "As", "As", "As", "As", "Ga", "Ga", "Ga", "Ga", "As", "As", "As", "As", "In", "In", "In", "In", "As", "As", "As", "As", "Ga", "Ga", "Ga", "Ga", "As", "As", "As", "As", "In", "In", "In", "In", "As", "As", "As", "As", "Ga", "Ga", "Ga", "Ga", "As", "As", "As", "As", "In", "In", "In", "In", "As", "As", "As", "As", "Ga", "Ga", "Ga", "Ga", "Ti", "As", "As", "As", "As", "Ti", "Ti", "Ti", "Ti", "Al", "Al", "Al", "Al", "Cu", "Cu", "Cu", "Cu", "Cu", "Cu", "Cu", "Cu", "Al", "Ti", "Al", "Ti", "Ti", "Ti", "Al", "Al", "Cu", "Cu", "Cu", "Cu", "Cu", "Cu", "Cu", "Cu", "Ti", "Ti", "Ti", "Ti", "Al", "Al", "Al", "Al", "Cu", "Cu", "Cu", "Cu", "Cu", "Cu", "Cu", "Cu"], "cartesian_positions_angstrom": [[8.308, 4.141, -17.022], [8.306, 8.309, -17.02], [4.154, 8.302, -17.021], [4.152, 4.148, -17.021], [2.083, 2.072, -17.054], [6.216, 6.225, -17.078], [6.223, 2.071, -17.054], [2.092, 6.223, -17.078], [6.216, 8.294, -15.576], [2.09, 8.294, -15.578], [6.218, 4.157, -15.578], [2.089, 4.157, -15.576], [8.309, 6.225, -15.514], [8.308, 2.072, -15.438], [4.152, 2.071, -15.431], [4.154, 6.226, -15.416], [6.229, 6.226, -14.084], [2.081, 6.228, -14.085], [6.236, 2.071, -14.054], [2.07, 2.07, -14.053], [8.306, 8.282, -13.889], [8.306, 4.17, -13.893], [4.156, 8.313, -13.816], [4.154, 4.138, -13.822], [2.037, 4.152, -12.142], [6.271, 4.15, -12.138], [2.038, 8.306, -12.138], [6.271, 8.306, -12.134], [8.31, 6.23, -12.014], [2.048, 2.075, -10.325], [6.264, 2.075, -10.322], [6.12, 6.226, -10.221], [2.19, 6.226, -10.222], [4.156, 2.079, -8.707], [8.31, 6.233, -8.687], [8.311, 2.079, -8.658], [4.155, 6.232, -8.566], [0.002, 0.015, -7.309], [8.31, 4.142, -7.309], [4.156, 0.072, -7.267], [4.156, 4.085, -7.267], [6.24, 8.307, -5.922], [6.24, 4.156, -5.922], [2.072, -0.001, -5.922], [2.072, 4.156, -5.921], [6.231, 6.231, -4.323], [6.231, 2.077, -4.323], [2.077, 6.231, -4.323], [2.077, 2.077, -4.323], [0.0, 6.231, -2.726], [8.308, 2.077, -2.726], [4.154, 6.231, -2.726], [4.154, 2.077, -2.726], [0.0, 0.0, -1.363], [8.308, 4.154, -1.363], [4.154, 0.0, -1.363], [4.154, 4.154, -1.363], [6.231, 8.308, 0.0], [6.231, 4.154, 0.0], [2.077, 0.0, 0.0], [2.077, 4.154, 0.0], [6.231, 6.231, 1.597], [6.231, 2.077, 1.597], [2.077, 6.231, 1.597], [2.077, 2.077, 1.597], [0.0, 6.231, 3.195], [8.308, 2.077, 3.195], [4.154, 6.231, 3.195], [4.154, 2.077, 3.195], [0.0, 0.0, 4.557], [8.308, 4.154, 4.557], [4.154, 0.0, 4.557], [4.154, 4.154, 4.557], [6.233, 8.309, 5.918], [6.233, 4.146, 5.918], [2.075, 0.001, 5.918], [2.075, 4.146, 5.918], [6.16, 6.227, 7.507], [2.145, 6.227, 7.507], [6.202, 2.073, 7.522], [2.102, 2.073, 7.522], [8.307, 6.222, 9.055], [8.306, 2.067, 9.092], [4.152, 2.068, 9.124], [4.152, 6.223, 9.172], [0.001, 8.201, 10.442], [0.002, 4.24, 10.439], [4.156, 4.119, 10.516], [4.155, 0.018, 10.518], [8.309, 2.065, 11.934], [6.216, 0.03, 12.096], [2.092, 0.029, 12.098], [6.218, 4.103, 12.091], [2.092, 4.103, 12.094], [6.217, 6.217, 13.78], [2.1, 6.218, 13.783], [2.058, 2.067, 13.852], [6.259, 2.067, 13.851], [4.16, -0.001, 14.026], [4.16, 4.131, 14.028], [0.003, 4.13, 14.053], [0.003, -0.0, 14.052], [8.312, 6.219, 15.365], [4.159, 6.22, 15.396], [4.158, 2.064, 15.41], [0.006, 2.064, 15.509], [6.245, 8.284, 15.546], [2.073, 8.286, 15.544], [6.246, 4.154, 15.546], [2.072, 4.152, 15.545], [2.081, 6.219, 16.981], [4.159, 4.152, 17.014], [6.237, 6.219, 16.983], [4.158, 8.287, 17.014], [0.006, 8.272, 17.039], [0.005, 4.165, 17.04], [6.227, 2.065, 16.987], [2.091, 2.064, 16.989], [6.231, 8.296, 18.508], [6.231, 4.141, 18.502], [2.088, 8.295, 18.509], [2.088, 4.142, 18.502], [4.161, 2.065, 18.506], [4.16, 6.219, 18.513], [0.003, 2.065, 18.504], [0.004, 6.219, 18.542], [2.085, 6.215, 20.054], [2.085, 2.068, 20.052], [6.234, 6.214, 20.058], [6.234, 2.069, 20.055], [0.002, 8.301, 20.053], [0.004, 4.137, 20.056], [4.163, 8.297, 20.05], [4.16, 4.142, 20.053], [4.159, 6.214, 21.603], [4.159, 2.07, 21.601], [0.005, 6.214, 21.596], [0.005, 2.07, 21.601], [2.084, 8.297, 21.574], [2.082, 4.141, 21.596], [6.236, 8.297, 21.598], [6.236, 4.141, 21.605]]}}, {"contact_face": "(100)", "contact_strains_percent": [-1.8, -1.8], "area_angstrom2": 86.3, "formula": "Al24As46Cu40Ga20In20Ti26", "electron_barrier_eV": -0.07, "hole_barrier_eV": 0.59, "interface_energy_J_per_m2": 0.85, "rough_electron_barriers_at_the_semiconductors_upper_and_lower_faces_from_the_field_in_its_middle_eV": [-0.23, 0.09], "k_mesh": [4, 4, 1], "largest_force_eV_per_angstrom": 0.106, "relaxation_settled": true, "thickest_mixed_layer_angstrom": 1.1, "contact_atoms": 90, "contact_atoms_over_3.6_angstrom_from_the_semiconductors": 61, "structure_from_the_learned_potential": {"lattice_angstrom": [[4.154, 8.308, 0.0], [-8.308, 4.154, 0.0], [-1.973, -3.411, 39.363]], "species": ["Ti", "Al", "Al", "Al", "Ti", "Ti", "Ti", "Al", "Ti", "Al", "Cu", "Cu", "Cu", "Cu", "Cu", "Cu", "Cu", "Cu", "Cu", "Cu", "As", "Al", "Al", "Al", "Al", "Ti", "Ti", "Ti", "Ti", "Ti", "As", "As", "As", "As", "As", "In", "In", "In", "In", "In", "As", "As", "As", "As", "As", "Ga", "Ga", "Ga", "Ga", "Ga", "As", "As", "As", "As", "As", "In", "In", "In", "In", "In", "As", "As", "As", "As", "As", "Ga", "Ga", "Ga", "Ga", "Ga", "As", "As", "As", "As", "As", "In", "In", "In", "In", "In", "As", "As", "As", "As", "As", "Ga", "Ga", "Ga", "Ga", "Ga", "As", "As", "As", "As", "As", "In", "In", "In", "In", "In", "As", "As", "As", "As", "As", "Ga", "Ga", "Ga", "Ga", "Ti", "Ga", "As", "As", "As", "As", "As", "Ti", "Ti", "Ti", "Ti", "Al", "Al", "Ti", "Al", "Al", "Al", "Cu", "Cu", "Cu", "Cu", "Cu", "Cu", "Cu", "Cu", "Cu", "Cu", "Al", "Ti", "Ti", "Ti", "Al", "Ti", "Al", "Al", "Ti", "Al", "Cu", "Cu", "Cu", "Cu", "Cu", "Cu", "Cu", "Cu", "Cu", "Cu", "Ti", "Ti", "Ti", "Ti", "Ti", "Al", "Al", "Al", "Al", "Al", "Cu", "Cu", "Cu", "Cu", "Cu", "Cu", "Cu", "Cu", "Cu", "Cu"], "cartesian_positions_angstrom": [[-3.691, 6.411, -16.686], [-3.286, 9.328, -16.644], [-4.127, 3.405, -16.624], [-6.635, 6.842, -16.6], [-1.207, 2.979, -16.585], [-7.13, 3.856, -16.59], [-0.339, 8.867, -16.577], [-0.778, 5.994, -16.554], [2.1, 5.619, -16.525], [2.521, 8.437, -16.424], [-5.411, 5.082, -15.304], [-2.424, 4.62, -15.26], [-4.912, 8.14, -15.136], [-2.041, 7.766, -15.091], [-1.654, 10.53, -15.052], [0.416, 4.28, -14.997], [0.13, 1.486, -14.958], [-2.96, 1.854, -14.911], [0.734, 7.203, -14.895], [-4.414, 10.705, -14.832], [-3.752, 6.333, -13.885], [-6.963, 3.937, -13.715], [2.012, 5.447, -13.553], [-1.144, 3.05, -13.551], [-0.553, 9.025, -13.457], [-4.036, 3.752, -13.375], [-1.238, 5.935, -13.321], [-6.287, 6.668, -13.343], [2.513, 8.57, -13.309], [-3.353, 8.664, -12.794], [-4.33, 10.941, -12.291], [0.661, 7.192, -12.198], [-5.703, 4.371, -11.638], [-2.138, 4.245, -11.619], [-5.602, 8.238, -11.469], [-1.958, 1.67, -10.63], [-2.252, 6.844, -10.522], [-1.953, 10.033, -10.524], [-6.238, 6.204, -9.831], [2.038, 6.146, -9.861], [0.103, 10.294, -8.836], [-0.244, 6.287, -8.671], [-3.977, 10.443, -8.634], [-0.176, 2.068, -8.629], [-4.001, 6.255, -8.572], [-4.11, 4.06, -7.372], [-4.137, 8.366, -7.237], [0.023, 0.014, -7.231], [-0.087, 4.182, -7.294], [0.011, 8.339, -7.312], [-6.174, 4.152, -5.945], [2.039, 4.165, -5.95], [2.074, 8.303, -5.92], [-2.113, 4.137, -5.912], [-2.05, 8.324, -5.908], [-2.077, 10.385, -4.323], [-6.231, 6.231, -4.323], [2.077, 6.231, -4.323], [-2.077, 2.077, -4.323], [-2.077, 6.231, -4.323], [-4.154, 2.077, -2.726], [-4.154, 6.231, -2.726], [-4.154, 10.385, -2.726], [0.0, 2.077, -2.726], [0.0, 6.231, -2.726], [-4.154, 4.154, -1.363], [-4.154, 8.308, -1.363], [0.0, 0.0, -1.363], [0.0, 4.154, -1.363], [0.0, 8.308, -1.363], [-6.231, 4.154, 0.0], [2.077, 4.154, 0.0], [2.077, 8.308, 0.0], [-2.077, 4.154, 0.0], [-2.077, 8.308, 0.0], [-2.077, 10.385, 1.597], [-6.231, 6.231, 1.597], [2.077, 6.231, 1.597], [-2.077, 2.077, 1.597], [-2.077, 6.231, 1.597], [-4.154, 2.077, 3.195], [-4.154, 6.231, 3.195], [-4.154, 10.385, 3.195], [0.0, 2.077, 3.195], [0.0, 6.231, 3.195], [-4.154, 4.154, 4.557], [-4.154, 8.308, 4.557], [0.0, 0.0, 4.557], [0.0, 4.154, 4.557], [0.0, 8.308, 4.557], [-6.235, 4.159, 5.95], [2.089, 4.118, 5.874], [2.068, 8.261, 5.938], [-2.082, 4.159, 5.976], [-2.077, 8.292, 5.948], [-6.112, 6.264, 7.516], [2.038, 6.136, 7.483], [-2.165, 2.026, 7.508], [-2.197, 10.378, 7.524], [-2.07, 6.244, 7.6], [0.005, 2.02, 8.975], [-4.289, 2.164, 9.116], [-4.106, 6.59, 9.208], [0.094, 6.23, 9.218], [-4.265, 10.298, 9.274], [-4.232, 4.374, 10.138], [-0.164, 4.029, 10.296], [-8.286, 4.171, 10.324], [-3.649, 8.552, 11.034], [1.741, 6.244, 11.307], [-0.664, 9.661, 11.426], [-2.297, 3.969, 11.588], [-6.245, 4.319, 11.695], [2.135, 8.758, 11.736], [-6.306, 7.859, 11.74], [-0.632, 6.754, 12.241], [-2.074, 8.491, 13.33], [-4.357, 11.874, 13.455], [-5.541, 6.0, 13.466], [-2.637, 2.373, 13.49], [-4.838, 8.974, 13.572], [-2.451, 5.426, 13.608], [0.585, 4.915, 13.628], [-5.596, 2.949, 13.662], [1.013, 7.864, 13.811], [0.1, 2.15, 13.846], [-3.658, 7.136, 14.97], [-4.04, 4.22, 15.08], [-3.18, 10.134, 15.081], [-0.802, 6.704, 15.093], [-0.286, 9.56, 15.121], [2.294, 6.306, 15.166], [-1.196, 3.84, 15.202], [-6.904, 4.618, 15.248], [-6.447, 7.582, 15.286], [-1.509, 0.828, 15.313], [-1.98, 8.374, 16.616], [-2.412, 5.501, 16.65], [-4.782, 8.8, 16.661], [-5.658, 2.956, 16.682], [-5.229, 5.885, 16.679], [0.915, 7.91, 16.681], [-2.808, 2.553, 16.669], [0.53, 5.075, 16.681], [0.139, 2.169, 16.734], [-4.405, 11.673, 16.718], [-3.16, 10.031, 18.226], [-1.558, 0.868, 18.16], [-4.016, 4.217, 18.216], [-6.465, 7.574, 18.176], [-0.747, 6.717, 18.21], [-6.898, 4.618, 18.187], [-1.172, 3.838, 18.171], [-3.593, 7.145, 18.241], [2.229, 6.281, 18.194], [-0.294, 9.597, 18.188], [-5.28, 5.88, 19.73], [0.539, 5.045, 19.698], [-1.927, 8.39, 19.749], [-4.433, 11.704, 19.737], [-2.778, 2.541, 19.724], [-4.853, 8.79, 19.733], [0.973, 7.95, 19.725], [-5.679, 2.97, 19.761], [0.113, 2.148, 19.681], [-2.358, 5.468, 19.728], [-6.983, 4.699, 21.266], [-1.096, 3.802, 21.239], [-3.598, 7.125, 21.238], [2.194, 6.267, 21.234], [-0.227, 9.584, 21.298], [-6.577, 7.546, 21.218], [-0.67, 6.673, 21.234], [-3.238, 10.002, 21.298], [-1.525, 0.926, 21.288], [-3.967, 4.245, 21.244]]}, "structure_relaxed_in_r2scan": {"lattice_angstrom": [[4.154, 8.308, 0.0], [-8.308, 4.154, 0.0], [-1.977, -3.412, 39.404]], "species": ["Ti", "Al", "Al", "Al", "Ti", "Ti", "Ti", "Al", "Ti", "Al", "Cu", "Cu", "Cu", "Cu", "Cu", "Cu", "Cu", "Cu", "Cu", "Cu", "As", "Al", "Al", "Al", "Al", "Ti", "Ti", "Ti", "Ti", "Ti", "As", "As", "As", "As", "As", "In", "In", "In", "In", "In", "As", "As", "As", "As", "As", "Ga", "Ga", "Ga", "Ga", "Ga", "As", "As", "As", "As", "As", "In", "In", "In", "In", "In", "As", "As", "As", "As", "As", "Ga", "Ga", "Ga", "Ga", "Ga", "As", "As", "As", "As", "As", "In", "In", "In", "In", "In", "As", "As", "As", "As", "As", "Ga", "Ga", "Ga", "Ga", "Ga", "As", "As", "As", "As", "As", "In", "In", "In", "In", "In", "As", "As", "As", "As", "As", "Ga", "Ga", "Ga", "Ga", "Ti", "Ga", "As", "As", "As", "As", "As", "Ti", "Ti", "Ti", "Ti", "Al", "Al", "Ti", "Al", "Al", "Al", "Cu", "Cu", "Cu", "Cu", "Cu", "Cu", "Cu", "Cu", "Cu", "Cu", "Al", "Ti", "Ti", "Ti", "Al", "Ti", "Al", "Al", "Ti", "Al", "Cu", "Cu", "Cu", "Cu", "Cu", "Cu", "Cu", "Cu", "Cu", "Cu", "Ti", "Ti", "Ti", "Ti", "Ti", "Al", "Al", "Al", "Al", "Al", "Cu", "Cu", "Cu", "Cu", "Cu", "Cu", "Cu", "Cu", "Cu", "Cu"], "cartesian_positions_angstrom": [[-3.675, 6.415, -16.685], [-3.278, 9.323, -16.616], [-4.126, 3.408, -16.622], [-6.643, 6.836, -16.585], [-1.207, 2.961, -16.608], [-7.127, 3.888, -16.604], [-0.33, 8.862, -16.595], [-0.768, 5.995, -16.558], [2.114, 5.614, -16.558], [2.526, 8.435, -16.414], [-5.396, 5.092, -15.297], [-2.408, 4.615, -15.281], [-4.944, 8.131, -15.129], [-2.016, 7.751, -15.068], [-1.644, 10.535, -15.079], [0.413, 4.296, -15.013], [0.129, 1.481, -14.911], [-2.944, 1.854, -14.9], [0.736, 7.2, -14.909], [-4.439, 10.712, -14.839], [-3.744, 6.34, -13.903], [-6.958, 3.917, -13.721], [1.99, 5.464, -13.563], [-1.128, 3.048, -13.563], [-0.535, 9.042, -13.48], [-4.004, 3.79, -13.391], [-1.261, 5.916, -13.3], [-6.239, 6.635, -13.281], [2.491, 8.54, -13.239], [-3.322, 8.642, -12.755], [-4.314, 10.931, -12.294], [0.613, 7.197, -12.183], [-5.691, 4.362, -11.651], [-2.112, 4.207, -11.608], [-5.605, 8.274, -11.465], [-1.94, 1.651, -10.625], [-2.26, 6.844, -10.542], [-1.975, 10.021, -10.506], [-6.264, 6.207, -9.869], [2.029, 6.165, -9.851], [0.107, 10.304, -8.828], [-0.26, 6.273, -8.652], [-3.989, 10.441, -8.609], [-0.177, 2.059, -8.603], [-4.019, 6.246, -8.587], [-4.114, 4.061, -7.378], [-4.15, 8.351, -7.244], [0.022, 0.007, -7.219], [-0.086, 4.178, -7.286], [0.006, 8.341, -7.315], [-6.175, 4.153, -5.933], [2.036, 4.163, -5.94], [2.066, 8.305, -5.908], [-2.116, 4.14, -5.902], [-2.056, 8.322, -5.904], [-2.077, 10.385, -4.323], [-6.231, 6.231, -4.323], [2.077, 6.231, -4.323], [-2.077, 2.077, -4.323], [-2.077, 6.231, -4.323], [-4.154, 2.077, -2.726], [-4.154, 6.231, -2.726], [-4.154, 10.385, -2.726], [0.0, 2.077, -2.726], [0.0, 6.231, -2.726], [-4.154, 4.154, -1.363], [-4.154, 8.308, -1.363], [0.0, 0.0, -1.363], [0.0, 4.154, -1.363], [0.0, 8.308, -1.363], [-6.231, 4.154, 0.0], [2.077, 4.154, 0.0], [2.077, 8.308, 0.0], [-2.077, 4.154, 0.0], [-2.077, 8.308, 0.0], [-2.077, 10.385, 1.597], [-6.231, 6.231, 1.597], [2.077, 6.231, 1.597], [-2.077, 2.077, 1.597], [-2.077, 6.231, 1.597], [-4.154, 2.077, 3.195], [-4.154, 6.231, 3.195], [-4.154, 10.385, 3.195], [0.0, 2.077, 3.195], [0.0, 6.231, 3.195], [-4.154, 4.154, 4.557], [-4.154, 8.308, 4.557], [0.0, 0.0, 4.557], [0.0, 4.154, 4.557], [0.0, 8.308, 4.557], [-6.236, 4.156, 5.934], [2.087, 4.116, 5.856], [2.071, 8.254, 5.919], [-2.08, 4.162, 5.961], [-2.078, 8.286, 5.93], [-6.12, 6.262, 7.507], [2.029, 6.13, 7.478], [-2.152, 2.021, 7.494], [-2.196, 10.37, 7.515], [-2.054, 6.243, 7.6], [0.005, 2.005, 8.981], [-4.282, 2.156, 9.08], [-4.113, 6.6, 9.182], [0.102, 6.244, 9.186], [-4.257, 10.308, 9.242], [-4.238, 4.373, 10.1], [-0.192, 4.055, 10.273], [-8.287, 4.149, 10.359], [-3.636, 8.582, 11.023], [1.754, 6.258, 11.38], [-0.672, 9.686, 11.406], [-2.327, 3.977, 11.563], [-6.227, 4.334, 11.697], [2.105, 8.772, 11.724], [-6.363, 7.857, 11.777], [-0.599, 6.746, 12.231], [-2.065, 8.475, 13.29], [-4.365, 11.884, 13.393], [-5.563, 6.003, 13.473], [-2.619, 2.394, 13.473], [-4.831, 9.003, 13.544], [-2.45, 5.448, 13.588], [0.583, 4.935, 13.669], [-5.586, 2.955, 13.656], [1.011, 7.869, 13.813], [0.092, 2.164, 13.863], [-3.655, 7.146, 14.942], [-4.039, 4.224, 15.072], [-3.183, 10.154, 15.054], [-0.808, 6.702, 15.111], [-0.289, 9.568, 15.113], [2.312, 6.322, 15.162], [-1.207, 3.86, 15.184], [-6.918, 4.601, 15.24], [-6.444, 7.585, 15.288], [-1.483, 0.814, 15.299], [-1.978, 8.377, 16.607], [-2.415, 5.503, 16.665], [-4.785, 8.808, 16.67], [-5.669, 2.951, 16.691], [-5.231, 5.884, 16.66], [0.928, 7.922, 16.698], [-2.8, 2.557, 16.65], [0.533, 5.078, 16.674], [0.147, 2.172, 16.749], [-4.404, 11.673, 16.722], [-3.16, 10.03, 18.234], [-1.554, 0.881, 18.161], [-4.024, 4.215, 18.213], [-6.467, 7.578, 18.183], [-0.736, 6.705, 18.207], [-6.893, 4.629, 18.184], [-1.161, 3.84, 18.18], [-3.605, 7.146, 18.243], [2.224, 6.279, 18.212], [-0.29, 9.609, 18.188], [-5.281, 5.883, 19.755], [0.542, 5.043, 19.748], [-1.923, 8.382, 19.756], [-4.426, 11.714, 19.747], [-2.783, 2.548, 19.742], [-4.844, 8.789, 19.753], [0.971, 7.956, 19.735], [-5.677, 2.972, 19.774], [0.116, 2.146, 19.709], [-2.365, 5.469, 19.744], [-6.973, 4.68, 21.306], [-1.105, 3.804, 21.27], [-3.602, 7.13, 21.286], [2.215, 6.285, 21.238], [-0.232, 9.584, 21.334], [-6.559, 7.546, 21.251], [-0.68, 6.676, 21.26], [-3.222, 10.019, 21.322], [-1.533, 0.914, 21.32], [-3.975, 4.244, 21.27]]}}], "notes_on_the_results": {"notes": ["in cells 1 and 2 the two interfaces together are rich in the semiconductor's anions, as the search could choose among a face's endings and add atoms; a real contact with fewer to draw on could have another barrier", "at electron barriers under 0.17 eV the Fermi level is inside r²SCAN's own conduction band, whose electrons may hold the barrier up", "the search could add or remove atoms at the chemical potentials given, as if from a reservoir, and the interface energy includes what that gained; had the two crystals been their only source, with pure elements left over or the alloy's proportions shifted, the same cells would give 1.33 J/m², or less if those elements reacted in turn", "along (001) this ordered alloy is a stack of pure planes, and the search tried only three of each face's four endings, so which parent compound's layer meets the contact, and a surplus of up to a plane, may come from that limit or from only a slight preference", "the calculated gap is 0.2 to 0.4 eV narrower than the measured one"]}, "run_times": ["structure search with the learned potential PET-MAD, 2 runs (142 to 176 atoms): 529 to 559 s each on 16 vCPUs (AMD EPYC, Intel Xeon).", "r²SCAN relaxation in our DFT code, 2 runs (142 to 176 atoms): 189 to 195 s each on 16 vCPUs (AMD EPYC).", "r²SCAN single point in our DFT code (142 atoms): 2,178 s on 16 vCPUs (Intel Xeon).", "r²SCAN single point in our DFT code (176 atoms): 221 s on 60 vCPUs (AMD EPYC)."]}